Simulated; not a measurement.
{"formula": "Sc5RuCu4", "space_group": "P4/mmm", "property": "plasma frequency and Fermi velocity", "method": {"name": "r²SCAN", "program": "The DFT code and BoltzTraP2 26.3.1", "known_error": "In our tests on 28 metals, its plasma frequencies missed the measured ones by 13% in the median and were mostly too high, most of all in the magnets Fe and FeSn, at 1.7 and 2.6 times the measured."}, "notes": ["BoltzTraP2 interpolated the bands from 814 irreducible k-points. The sums over the Fermi surface are at 300 K, without spin–orbit coupling. The plasma frequency is Drude's, unscreened. All electrons are taken to have one mean free path λ, which isn't calculated. Correlations that make electrons heavier are left out."], "structure": {"cell": {"a": 3.229, "c": 16.137}, "sites": [["Sc", "1a", 0, 0, 0], ["Sc", "2g", 0, 0, 0.2009], ["Sc", "2g", 0, 0, 0.4045], ["Ru", "1d", 0.5, 0.5, 0.5], ["Cu", "2h", 0.5, 0.5, 0.0996], ["Cu", "2h", 0.5, 0.5, 0.3015]], "relaxed_in": "r²SCAN", "starting_structure": "a calculated one from the Alexandria database"}, "values": {"plasma_frequency_eV": 4.96, "rms_fermi_velocity_1e5_m_per_s": 4.96, "resistivity_times_mean_free_path_1e-16_ohm_m2": 10.4, "lowest_plasma_frequency_eV": 4.95, "highest_plasma_frequency_eV": 4.96, "resistivity_times_mean_free_path_along_best_axis_1e-16_ohm_m2": 10.1, "resistivity_times_mean_free_path_along_worst_axis_1e-16_ohm_m2": 11.1}, "ground_state": {"method": "r²SCAN", "program": "dft", "energy_above_hull_meV_per_atom": 2, "magnetic_order": "none"}, "notes_on_the_results": {"notes": ["The plasma frequency is 4.96 eV in the ab plane and 4.95 along c, with a root mean square of 4.96. On their own k-mesh, these sums have 0.64 states per eV and atom at the Fermi level.", "The resistivity times λ is 10.1 × 10⁻¹⁶ Ω m² in the ab plane and 11.1 along c, with a harmonic mean of 10.4."]}, "run_times": {"this_property": ["r²SCAN single point with band energies (10 atoms, 288 k-points, bands at 56 k-points): 19 s on 4 vCPUs (AMD EPYC).", "r²SCAN single point with band energies, 6 runs (10 atoms, 288 k-points): from 9 s (bands at 132 k-points) to 22 s (bands at 814 k-points) on 16 vCPUs (AMD EPYC), summing to 1.8 min.", "BoltzTraP2, band interpolation and Boltzmann transport, 4 runs (10 atoms, 8 bands): from 7 s (56 irreducible k-points) to 14 s (814 irreducible k-points) on 4 vCPUs (AMD EPYC), summing to 38 s.", "Together these used 33 vCPU-minutes."]}}